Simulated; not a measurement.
{"formula": "Cs2TaI2Cl4", "space_group": "I4/mmm", "property": "effective masses", "method": {"name": "r²SCAN+rVV10 without spin–orbit coupling or phonons, as the bare bands' conductivity masses, averaged over each edge's carriers at 300 K", "program": "The DFT code and BoltzTraP2 26.3.1", "known_error": "We have no test on magnets, whose masses depend strongly on the functional."}, "notes": ["A carrier's mass is the harmonic mean over directions.", "The distance to the next band is the least at one k-point, among the states within 0.1 eV of the edge.", "The masses are averaged over magnetic domains.", "A density-of-states mass is that of one band with both spins which would hold as many carriers.", "Spin–orbit coupling on its heavy atoms can change the masses markedly.", "The moments are held in their order, which a real crystal may have lost at 300 K. Another order, even of nearly the same energy, can halve or double a heavy mass.", "Coordinates of k are in the reciprocal axes of the conventional cell.", "The remaining notes are on the crystal's structure and ground state.", "Without a U, the gap in r²SCAN+rVV10 of a compound with moments on an open d shell can be several times too narrow.", "The magnetic orders were compared without spin–orbit coupling, which is strong on Ta, and can change which is lowest.", "r²SCAN+rVV10 can choose the wrong magnetic order, or give one to a crystal that really has none."], "caution": "Some of these results are doubtful; see the notes after them.", "values": {"electron_mass_mₑ": 2.1, "electron_masses_by_direction_mₑ": {"in the ab plane": 2.8, "along c": 1.4}, "electron_density_of_states_mass_mₑ": 1.3, "effective_density_of_conduction_states_at_300_K_per_cm3": 3.7e+19, "conduction_bottom_at": "Γ", "distance_to_the_next_conduction_band_of_its_spin_eV": 0.16, "distance_to_the_conduction_bottom_of_the_other_spin_eV": 0.39, "hole_mass_mₑ": 1.4, "hole_masses_by_direction_mₑ": {"in the ab plane": 1.5, "along c": 1.3}, "hole_density_of_states_mass_mₑ": 0.85, "effective_density_of_valence_states_at_300_K_per_cm3": 2e+19, "valence_top_at": "zone-boundary point k = (0, 0, 1)", "distance_to_the_next_valence_band_of_its_spin_eV": 2.53, "distance_to_the_valence_top_of_the_other_spin_eV": 2.1}, "structure": {"cell": {"a": 7.756, "c": 10.261}, "sites": [["Cs", "4d", 0, 0.5, 0.25], ["Ta", "2a", 0, 0, 0], ["I", "4e", 0, 0, 0.274], ["Cl", "8h", 0.2193, 0.2193, 0]], "relaxed_in": "r²SCAN+rVV10", "starting_structure": "a calculated one from the Alexandria database"}, "ground_state": {"method": "r²SCAN+rVV10", "program": "dft", "energy_above_hull_meV_per_atom": 11, "magnetic_order": "ferromagnetic", "kind_of_order_is_decided_in_this_method": false}, "notes_on_the_results": {"notes": ["The gap of these bands, 0.11 eV, is well under HSE06's, 0.97, so their edges may be other states than the real ones, or have other shapes.", "The remaining notes are on the crystal's structure and ground state.", "The magnetic order is undecided, since the lowest states are too close to rank with confidence. The spins lie 7.5 Å or more apart and hardly couple, so they would be paramagnetic at all but the lowest temperatures.", "A distortion to a lower symmetry strains the crystal by up to 0.3% and shifts atoms by up to 0.02 Å, which is averaged out in the structure that is given."]}, "run_times": {"this_property": ["r²SCAN+rVV10 single point with band energies, 5 runs (9 atoms, 5×5×5 k-mesh, spin-polarised): from 18 s (bands at 320 k-points) to 37 s (bands at 228 k-points) on 16 vCPUs, summing to 2.1 min.", "BoltzTraP2, band interpolation and Boltzmann transport (9 atoms, 4 bands, 333 irreducible k-points): 4 s on 4 vCPUs (Intel Xeon).", "Together these used 33 vCPU-minutes."]}}